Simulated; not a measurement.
{"formula": "Cs2NaAs7", "space_group": "P2_1/c", "property": "band gap", "method": {"name": "HSE06, without phonons or spin–orbit coupling, but for the values that name the coupling", "program": "dft", "known_error": "In our tests on 150 semiconductors to which it gave 1 to 4 eV, HSE06 missed the measured gap by 0.3 eV on average, and was up to about 1 eV too narrow in ionic ones."}, "notes": ["HSE06's band edges were sought on its k-mesh, at points where the ground state's bands lie at or near their edges, and where its own levels pointed to a narrower gap. So a place that symmetry doesn't fix is usually taken from those bands, and is only rough.", "Coordinates of k are in the reciprocal axes of the conventional cell."], "values": {"band_gap_eV": 2.13, "gap_type": "indirect", "valence_top_at": "Γ", "conduction_bottom_at": "near k = (0.22, 0, 0.08)", "least_direct_gap_eV": 2.16, "least_direct_gap_at": "Γ", "band_gap_with_spin_orbit_eV": 2.13}, "structure": {"cell": {"a": 11.72, "b": 10.852, "c": 10.196, "beta": 89.92}, "sites": [["Cs", "4e", 0.0119, 0.2014, 0.0374], ["Cs", "4e", 0.2626, 0.495, 0.1489], ["Na", "4e", 0.4645, 0.697, 0.5573], ["As", "4e", 0.0934, -0.0013, 0.3226], ["As", "4e", 0.2109, 0.6551, 0.7159], ["As", "4e", 0.2191, 0.1677, 0.3119], ["As", "4e", 0.2565, 0.5478, 0.5124], ["As", "4e", 0.3289, 0.1359, 0.1006], ["As", "4e", 0.3887, 0.6376, 0.8338], ["As", "4e", 0.4165, 0.0765, 0.3136]], "relaxed_in": "r²SCAN+rVV10", "starting_structure": "a measured one from the Crystallography Open Database"}, "ground_state": {"method": "r²SCAN+rVV10", "program": "dft", "energy_above_hull_meV_per_atom": 0, "band_gap_eV": 1.74, "magnetic_order": "none"}, "notes_on_the_results": {"notes": ["At their nearest, the two edges' k-points lie 0.13 Å⁻¹ apart.", "Spin–orbit coupling doesn't change the gap in r²SCAN on this structure, and so is taken not to change HSE06's."]}, "run_times": {"this_property": ["HSE06 single point with band energies (40 atoms, 4 k-points, bands at 6 k-points): 54 s on 32 vCPUs (Intel Xeon).", "r²SCAN single point (40 atoms, 8 k-points): 59 s on 4 vCPUs (Intel Xeon).", "r²SCAN single point (40 atoms, 36 k-points): 15 s on 16 vCPUs (AMD EPYC).", "r²SCAN single point with band energies, 3 runs (40 atoms, 8 k-points): from 16 s (bands at 10 k-points) to 39 s (bands at 35 k-points) on 16 vCPUs (AMD EPYC), summing to 82 s.", "r²SCAN+SOC single point with band energies (40 atoms, 8 k-points, with a search for the band edges over many further k-points): 65 s on 16 vCPUs (AMD EPYC).", "Together these used 76 vCPU-minutes.", "Of these, the runs added for a study of the band edges with spin–orbit coupling (methods run: r²SCAN, r²SCAN+SOC) used 47 vCPU-minutes.", "A calculation may also rest on runs that weren't added for it."]}}